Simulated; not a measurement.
{"formula": "Ba2YTe3", "space_group": "C2/m", "property": "band gap", "method": {"name": "HSE06, without phonons or spin–orbit coupling, but for the values that name the coupling", "program": "dft", "known_error": "In our tests HSE06 closed several narrow gaps, of up to 0.3 eV, and an optical one of 0.75 eV. A zero can also be false where the real crystal has a lower symmetry."}, "notes": ["The calculation keeps the crystal's symmetry, so it could miss a gap that needs orbitals or charges to order, or atoms to pair."], "values": {"band_gap_eV": 0.0, "band_gap_with_spin_orbit_eV": 0.0}, "structure": {"cell": {"a": 8.134, "b": 14.076, "c": 8.263, "beta": 109.23}, "sites": [["Ba", "2a", 0, 0, 0], ["Ba", "2d", 0, 0.5, 0.5], ["Ba", "4g", 0, 0.3414, 0], ["Y", "4h", 0, 0.1685, 0.5], ["Te", "4i", 0.2177, 0, 0.7192], ["Te", "8j", 0.2461, 0.1776, 0.2727]], "relaxed_in": "r²SCAN+rVV10", "starting_structure": "a calculated one from the Alexandria database"}, "ground_state": {"method": "r²SCAN+rVV10", "program": "dft", "energy_above_hull_meV_per_atom": 42, "band_gap_eV": 0.0, "band_gap_with_spin_orbit_eV": 0.0, "magnetic_order": "none"}, "notes_on_the_results": {"notes": ["When HSE06 is made self-consistent with spin–orbit coupling, there is still no gap."]}, "run_times": {"this_property": ["HSE06 single point with band energies (12 atoms, 36 k-points, bands at 9 k-points): 27 s on 32 vCPUs (AMD EPYC).", "r²SCAN+SOC single point with band energies (12 atoms, 4×4×4 k-mesh, with a search for the band edges over many further k-points): 44 s on 16 vCPUs (AMD EPYC).", "HSE06+SOC single point with band energies (12 atoms, 36 k-points, bands at 4 k-points): 2.4 min on 32 vCPUs (AMD EPYC).", "r²SCAN single point (12 atoms, 3×3×3 k-mesh): 11 s on 4 vCPUs (Intel Xeon).", "r²SCAN single point (12 atoms, 6×6×6 k-mesh): 14 s on 16 vCPUs (AMD EPYC).", "r²SCAN single point with band energies (12 atoms, 96 k-points, bands at 150 k-points): 28 s on 16 vCPUs (AMD EPYC).", "Together these used 1.9 vCPU-hours."]}}